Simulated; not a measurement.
{"formula": "AgSbO(SeO3)2", "space_group": "Cmcm", "property": "band gap under pressure", "method": {"name": "r²SCAN+rVV10, from cells of slightly less and more volume with the shape and atoms relaxed, at 0 K", "program": "dft", "known_error": "In our tests of r²SCAN on nine mostly stiff crystals without moments, the gap's dE/d ln V was on average 1.0 eV from the measured one and its dE/dP 7 meV per GPa, though a soft crystal's error per GPa can be many times that."}, "notes": ["Its molecules, chains or layers are only weakly bound to one another, so the modulus, and any slope per GPa, is rough.", "The slopes leave out spin–orbit coupling, which can change them.", "The remaining notes are on the crystal's structure and ground state.", "r²SCAN+rVV10 puts Cu's and Ag's filled d levels too high, so such a compound's gap is typically 0.8 to 1.5 eV too narrow, and can close."], "caution": "Some of these results are doubtful; see the notes after them.", "structure": {"cell": {"a": 10.713, "b": 7.802, "c": 7.149}, "sites": [["Ag", "4a", 0, 0, 0], ["Sb", "4b", 0, 0.5, 0], ["Se", "8g", 0.2122, 0.2418, 0.25], ["O", "4c", 0, 0.5945, 0.25], ["O", "8g", 0.1516, 0.046, 0.25], ["O", "16h", 0.1305, 0.3252, 0.056]], "relaxed_in": "r²SCAN+rVV10", "starting_structure": "a guess, made by putting other elements into another crystal's structure, and relaxing or resizing it with learned potentials"}, "values": {"gap_slope_with_pressure_meV_per_GPa": 3.9, "gap_slope_with_log_volume_eV": -0.19, "least_direct_gap_slope_with_log_volume_eV": -0.19, "hydrostatic_bulk_modulus_GPa": 48.7}, "ground_state": {"method": "r²SCAN+rVV10", "program": "dft", "energy_above_hull_meV_per_atom": 0, "band_gap_eV": 2.18, "band_gap_with_spin_orbit_eV": 2.15, "magnetic_order": "none"}, "notes_on_the_results": {"notes": ["With 2% less and more volume (steps of 0.02 in ln V), and the shape and atoms relaxed, the pressure changes by +1.06 and −0.89 GPa, which is a bulk modulus of 48.7 GPa. Each 1% of volume changes a by 0.51%, b by 0.38% and c by 0.11%.", "The r²SCAN+rVV10 gap changes by +7 meV when squeezed and by −1 meV when stretched, so dE/d ln V is −0.19 eV and dE/dP is 3.9 meV per GPa. The two sides differ, so that slope is rough.", "The gap stays direct, so the least direct gap has nearly the same slope.", "Its elastic constants didn't settle whether the structure is mechanically stable, and these results are for it with its symmetry kept.", "A slope of under 1 eV in the volume is within the method's error, so even its sign is unsure."]}, "run_times": {"this_property": ["r²SCAN+rVV10 relaxation in a fixed cell, 6 runs (22 atoms, 144 k-points): from 11 s (1 step) to 33 s (5 steps) on 16 vCPUs (AMD EPYC), summing to 2.5 min.", "r²SCAN+rVV10 single point with band energies, 3 runs (22 atoms, 36 k-points, bands at 36 k-points): 9 to 10 s each on 16 vCPUs (AMD EPYC), summing to 28 s.", "Together these used 47 vCPU-minutes."]}}